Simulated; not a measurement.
{"series": "WSi₂N₄ in alternating (ABA) stacking", "what_changes": "the number of layers", "about": "These values are gathered from the members' own records, and the series may have further members that aren't given here. A pair of members is compared in the methods that have both. The methods disagree on it if two put it in opposite orders, each by more than any stated margin, and it's otherwise too close to tell if one is within that margin. Signs are counted likewise. A percentage is null where the mean size is within the margin. Agreement between methods doesn't show that they're right.", "quantities": [{"quantity": "the potential's step, in mV", "methods_and_checks": ["Plane-wave PAW DFT in VASP, for free-standing layers with static nuclei, each in its method's own structure. Any values in HSE06 or the RPA are instead single points on the r²SCAN+rVV10 structures. Each layer's type of structure is assumed, and it may never have been made in that form. A stacking's letters are its planes' sites from the bottom, with capitals for the anions and a space between layers. A step is the electrostatic potential in the vacuum above less that below. r²SCAN+rVV10's steps are 10% off measured ones in bilayers and 20% in thicker stacks, for BN and dichalcogenides. It puts MoS₂'s above those of WS₂, MoSe₂ and WSe₂, where the one study of all four puts it lowest. Binding energies and gaps weren't checked against measurements. "], "members": [{"member": "3 layers, as AbBcBbA BcCaCcB AbBcBbA", "r²SCAN+rVV10": 0.0, "LDA": 0.0, "HSE06-D3(BJ)": 0.0}, {"member": "3 layers, as AbBcBbA CaAbAaC AbBcBbA", "r²SCAN+rVV10": 0.0, "LDA": 0.0, "HSE06-D3(BJ)": 0.0}, {"member": "4 layers, as AbBcBbA BcCaCcB AbBcBbA BcCaCcB", "r²SCAN+rVV10": 132.0, "LDA": 139.7, "HSE06-D3(BJ)": 127.6}], "agreement": {"margin": 2.0, "all methods": {"on_each_member's_sign": {"agree": 1, "disagree": 0, "too_close_to_tell": 2}, "on_each_pair's_order": {"agree": 2, "disagree": 0, "too_close_to_tell": 1}}, "LDA against r²SCAN+rVV10": {"on_each_member's_sign": {"agree": 1, "disagree": 0, "too_close_to_tell": 2}, "on_each_pair's_order": {"agree": 2, "disagree": 0, "too_close_to_tell": 1}, "mean_difference": 2.57, "mean_absolute_difference_as_percent_of_the_mean_size": 5.8, "mean_absolute_difference_in_changes_between_members_as_percent_of_their_mean_size": 5.8}, "HSE06-D3(BJ) against r²SCAN+rVV10": {"on_each_member's_sign": {"agree": 1, "disagree": 0, "too_close_to_tell": 2}, "on_each_pair's_order": {"agree": 2, "disagree": 0, "too_close_to_tell": 1}, "mean_difference": -1.47, "mean_absolute_difference_as_percent_of_the_mean_size": 3.3, "mean_absolute_difference_in_changes_between_members_as_percent_of_their_mean_size": 3.3}}}, {"quantity": "the binding energy per interface, in meV/Å²"}, {"quantity": "the gap, in eV", "methods_and_checks": ["Plane-wave PAW DFT in VASP, for free-standing layers with static nuclei, each in its method's own structure. Any values in HSE06 or the RPA are instead single points on the r²SCAN+rVV10 structures. Each layer's type of structure is assumed, and it may never have been made in that form. A stacking's letters are its planes' sites from the bottom, with capitals for the anions and a space between layers. A step is the electrostatic potential in the vacuum above less that below. r²SCAN+rVV10's steps are 10% off measured ones in bilayers and 20% in thicker stacks, for BN and dichalcogenides. It puts MoS₂'s above those of WS₂, MoSe₂ and WSe₂, where the one study of all four puts it lowest. Binding energies and gaps weren't checked against measurements. "], "members": [{"member": "3 layers, as AbBcBbA BcCaCcB AbBcBbA", "r²SCAN+rVV10": 2.103, "LDA": 1.906, "HSE06": 2.585}, {"member": "3 layers, as AbBcBbA CaAbAaC AbBcBbA", "r²SCAN+rVV10": 2.096, "LDA": 1.897, "HSE06": 2.578}, {"member": "4 layers, as AbBcBbA BcCaCcB AbBcBbA BcCaCcB", "r²SCAN+rVV10": 2.091, "LDA": 1.892, "HSE06": 2.574}], "agreement": {"margin": 0.01, "all methods": {"on_each_member's_sign": {"agree": 3, "disagree": 0}, "on_each_pair's_order": {"agree": 1, "disagree": 0, "too_close_to_tell": 2}}, "LDA against r²SCAN+rVV10": {"on_each_member's_sign": {"agree": 3, "disagree": 0}, "on_each_pair's_order": {"agree": 1, "disagree": 0, "too_close_to_tell": 2}, "mean_difference": -0.198, "mean_absolute_difference_as_percent_of_the_mean_size": 9.5, "mean_absolute_difference_in_changes_between_members_as_percent_of_their_mean_size": null}, "HSE06 against r²SCAN+rVV10": {"on_each_member's_sign": {"agree": 3, "disagree": 0}, "on_each_pair's_order": {"agree": 1, "disagree": 0, "too_close_to_tell": 2}, "mean_difference": 0.482, "mean_absolute_difference_as_percent_of_the_mean_size": 23.0, "mean_absolute_difference_in_changes_between_members_as_percent_of_their_mean_size": null}}}]}